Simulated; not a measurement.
{"formula": "WSe2", "space_group": "P6_3/mmc", "property": "point defect", "of": {"defect": "interstitial N"}, "method": {"name": "r²SCAN+rVV10 supercell at one k-point, searched from several starting structures in PBEsol, corrected for its size, and set against HSE06's band edges", "program": "VASP 6.6.1, with our DFT code for the band edges and the permittivity, and pydefect 0.10.1 for the correction", "known_error": "This sort of defect wasn't checked systematically, but donors' levels deeper than 0.1 eV were 0.4 eV from measured ones on average, and anion vacancies' 0.6 eV; formation energies were 0.5 eV off for Schottky and Frenkel pairs, nearly all in halides, and a like calculation of neutral oxygen vacancies was 0.8 eV off."}, "notes": ["Charges from +1 to −3 were calculated, in a supercell of 54 atoms whose images lie 9.9 Å apart. There, at one mean-value k-point, away from Γ, VASP relaxed 19 defect structures with PBEsol, and then, with r²SCAN+rVV10, the best at each charge that the defect held. A relaxation stops, often at its first step in the second functional, once it is predicted to gain under 4 meV more in the first or 8 meV in the second, and that gain is counted. One that runs out of steps may have up to 50 meV left. The size correction (after Kumagai and Oba) uses a static permittivity of 6.4 to 14.6 by axis.", "N₂ is taken as no richer than at 1000 K and 1 bar, and all else is at 0 K.", "The remaining notes are on the crystal's structure and ground state.", "The gap in r²SCAN+rVV10 is typically 20 to 30% too narrow, by our tests."], "caution": "Some of these results are doubtful; see the notes after them.", "structure": {"cell": {"a": 3.3, "c": 13.149}, "sites": [["W", "2c", "1/3", "2/3", 0.25], ["Se", "4f", "1/3", "2/3", 0.6233]], "relaxed_in": "r²SCAN+rVV10", "starting_structure": "a measured one from the Crystallography Open Database"}, "values": {"host_band_gap_eV": 1.5, "stable_charges": [1, 0, -1], "transition_levels": [{"charges": "+1/0", "above_valence_band_eV": 0.1, "below_conduction_band_eV": 1.4}, {"charges": "0/-1", "above_valence_band_eV": 0.65, "below_conduction_band_eV": 0.85}], "formation_energy_with_fermi_level_at_valence_band_top_eV": {"+1": 3.26, "0": 3.36, "-1": 4.01}, "formation_energy_with_fermi_level_in_mid_gap_eV": 3.26, "growth_for_these_energies": {"favours_the_defect": "most", "chemical_potentials_from_elements_at_0_K_eV": {"N": -1.03}, "in_equilibrium_with": ["N₂ gas at 1000 K and 1 bar"]}, "unpaired_electrons": {"+1": 0, "0": 1, "-1": 0}, "capture_of_a_carrier": {"charge_before": 0, "captures": "electron", "zero_phonon_line_eV": 0.85, "relaxation_energy_eV": 0.09, "mean_phonon_energy_meV": 25, "huang_rhys_factor": 3.5, "classical_barrier_to_nonradiative_capture_eV": 1.62, "emission_peak_if_radiative_eV": 0.76, "emission_width_at_300_K_eV": 0.17}}, "ground_state": {"method": "r²SCAN+rVV10", "program": "our DFT code", "energy_above_hull_meV_per_atom": 0, "magnetic_order": "none"}, "notes_on_the_results": {"notes": ["Aligned by the mean electrostatic potential, HSE06's valence-band top lies 0.18 eV below r²SCAN+rVV10's, and its conduction-band bottom 0.20 eV above r²SCAN+rVV10's, whose gap is 1.12 eV with the supercell's settings. These values leave out spin–orbit coupling, which narrows the ground state's gap by 0.08 eV. Unless it is said below, a deep level stays put while those edges move, so its depth changes by that edge's shift.", "With r²SCAN+rVV10, VASP also ran the states that are stable or nearly so in a larger supercell, of 114 atoms whose images lie 14.4 Å apart, but at a charge of +1, a carrier that was held in the first cell didn't stay localised there. So they all keep the first cell's energies, of which that state's is less sure than usual.", "At a charge of −1, it has 1 Se at 1.88 Å and 3 W at 2.09 Å, and one Se atom has moved 1.0 Å away from it. At a charge of 0, with one unpaired electron and 49% of the atoms' spin on one Se, it has 1 Se at 1.86 Å and 3 W at 2.08 to 2.12 Å, and one Se atom has moved 1.0 Å away from it. At a charge of +1, it has 1 Se at 1.85 Å and 3 W at 2.05 to 2.11 Å, and one Se atom has moved 1.0 Å away from it.", "From its element at 0 K, whatever else that would form, it costs 1.03 eV less.", "At a charge of 0 the defect can capture an electron from the conduction-band bottom, which frees 0.85 eV. The atoms then move, by 2.7 amu^½ Å in mass-weighted distance, and give 0.09 eV to phonons, so the emission peaks at 0.76 eV. By the forces that set off that motion, the phonons' mean energy is 25 meV, and so the Huang–Rhys factor is 3.5. That makes the band 0.11 eV wide at half its height in the cold, and 0.17 eV at 300 K. The two states' parabolas cross 1.6 eV up, which is the classical barrier to capture without light. Any error in HSE06's gap passes into these energies. Stiff modes rule the phonons' mean energy, so the Huang–Rhys factor is a lower bound. In our tests in GaN, this method's emission peaks were 0.15 to 0.9 eV too low.", "With the Fermi level at the valence-band top, the formation energy is 8.55 eV at a charge of −2 and 10.42 eV at −3. By these runs those charges are never stable, and in a larger cell the defect may not keep them.", "The level (+1/0) lies inside r²SCAN's own valence band, and would leave the gap if it moved with that edge to HSE06's. The level (+1/0) lies so near the valence-band top that the charge +1 may not be stable. Each charge's spin was chosen at a k-point that splits degenerate levels, and in PBEsol unless another came close there, so a higher one may be the true one. Only its likeliest places were calculated, so a lower one may have been missed. Only the nearest neighbours are listed, so longer bonds may be left out.", "The functionals r²SCAN+rVV10, HSE06 and DD-RSH-CAM agree that this defect can turn positive (a donor level) or negative (an acceptor level), and that it is stable at a charge of +1, 0 and −1. A level counts here however deep it is, and needn't dope the crystal. Of the levels that can be compared, (0/−1) differs most: r²SCAN+rVV10, HSE06 and DD-RSH-CAM put it 43%, 49% and 51% of the way up their gaps, and differ by 8% of the gap. These results aren't independent: each hybrid starts from r²SCAN+rVV10's structures and spins and tries no other charge, and r²SCAN+rVV10 takes HSE06's band edges.", "Across a series of dopants between the atoms in this crystal, r²SCAN+rVV10, HSE06 and DD-RSH-CAM mostly agree on the trend of the levels that all three give as values. Among 8 dopants, 18 pairs of those levels have the same charges and lie at least 5% of the gap apart in some functional, and all three put 17 of these pairs in the same order. That leaves out any level that one of them doesn't settle, on which they may agree less. On whether a dopant can turn positive, negative, both or neither anywhere in the gap, they agree for 10 of the 11 whose stable charges all three give."]}, "run_times": {"this_property": ["Our DFT code, r²SCAN single point, 2 runs (6 atoms): 4 s (363 k-points) and 6 s (98 k-points) on 4 vCPUs.", "Our DFT code, r²SCAN single point with band energies, 3 runs (6 atoms): from 4 s (98 k-points, bands at 27 k-points) to 15 s (243 k-points, bands at 4 k-points) on 4 vCPUs, summing to 28 s.", "Our DFT code, HSE06 single point with band energies (6 atoms, 128 k-points, bands at 3 k-points): 21 s on 16 vCPUs (AMD EPYC).", "Our DFT code, r²SCAN DFPT Γ-point phonons, permittivity and Born charges with their ground state (6 atoms, 128 k-points, further k-points of its own for the field's response): 44 s on 4 vCPUs (AMD EPYC 9R45).", "pydefect, finite-size charge corrections, 25 runs: 2 to 3 s each on 4 vCPUs (AMD EPYC), summing to 62 s.", "Its runs, timed or not, include those on the perfect crystal, and any on an element, but not those behind its hull of competing phases."]}}